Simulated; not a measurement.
{"material": "amorphous Si₇₆La₂₄ oxide", "nominal_atomic_percent": {"La": 8.33, "O": 65.28, "Si": 26.39}, "how_its_cells_were_made": "The learned potential PET-MAD-S 1.6 cooled 6 melts of about 98 atoms (starting temperature 3300 to 4400 K) at 73 to 96 K/ps, with its pressure corrected to DFT's, to 45% of their starting temperature, and then to 300 K in a few ps. VASP, in r²SCAN+rVV10 without spin, then relaxed each glass's atoms and volume at 0 K. Springs kept the hot anions from pairing. So fast a quench leaves more disorder than a real glass has, and the composition may really crystallise or unmix.", "cell": "Number 6 of 6. One cell's values scatter about the glass's.", "atoms_in_the_cell": {"La": 8, "O": 64, "Si": 26}, "structure": {"method": "A learned potential's quench, last relaxed in r²SCAN+rVV10 by our DFT code.", "cubic_cell_side_angstrom": 11.308, "positions_angstrom": {"La": [[10.97, 4.16, 7.52], [2.64, 4.12, 10.93], [5.85, 11.05, 1.21], [10.18, 11.18, 11.18], [3.2, 9.86, 3.7], [3.54, 9.14, 9.43], [1.24, 1.7, 2.29], [5.61, 6.76, 0.55]], "O": [[9.42, 5.6, 8.09], [5.48, 2.24, 1.86], [9.57, 9.23, 1.12], [4.17, 4.01, 5.69], [10.87, 10.67, 9.04], [3.09, 3.03, 2.87], [8.49, 7.04, 5.98], [0.9, 3.85, 1.3], [1.27, 0.22, 0.38], [2.52, 7.51, 7.6], [0.92, 9.49, 7.0], [7.39, 10.25, 8.16], [8.47, 0.7, 6.4], [4.91, 4.42, 0.34], [9.61, 9.71, 6.84], [1.27, 2.84, 9.15], [3.26, 9.32, 5.89], [1.58, 0.49, 4.47], [5.77, 10.01, 3.39], [10.22, 5.51, 1.58], [3.14, 1.98, 0.07], [2.29, 4.85, 7.23], [10.8, 8.09, 8.54], [10.28, 7.34, 4.12], [1.21, 8.21, 10.6], [10.73, 1.78, 5.43], [3.59, 5.86, 9.39], [7.15, 9.83, 5.68], [8.82, 3.26, 6.28], [7.1, 4.34, 1.76], [7.86, 3.13, 8.7], [8.56, 1.88, 3.94], [4.98, 1.85, 4.41], [5.71, 8.77, 9.64], [6.3, 4.12, 4.25], [2.53, 0.4, 9.29], [6.3, 2.73, 6.53], [8.18, 6.88, 0.51], [10.37, 0.81, 2.3], [1.52, 6.26, 0.94], [0.85, 5.65, 3.38], [3.28, 2.38, 7.61], [8.42, 10.68, 3.62], [8.76, 4.5, 10.8], [6.78, 8.9, 1.02], [11.26, 5.54, 5.85], [1.0, 5.98, 9.07], [3.74, 0.49, 2.51], [7.77, 8.21, 3.73], [7.92, 0.68, 1.46], [1.66, 2.93, 5.64], [7.08, 5.16, 7.14], [1.13, 0.95, 7.18], [3.82, 10.67, 11.15], [8.29, 9.1, 10.26], [10.39, 6.58, 10.62], [8.23, 5.7, 3.7], [1.94, 8.73, 2.04], [9.41, 1.93, 10.44], [3.56, 7.82, 0.17], [1.42, 7.62, 5.09], [6.86, 2.7, 11.02], [5.74, 6.3, 2.73], [7.52, 7.5, 8.32]], "Si": [[2.48, 6.04, 8.3], [8.28, 3.01, 10.27], [8.84, 0.7, 2.78], [1.99, 8.48, 6.34], [4.26, 1.98, 2.94], [7.21, 9.69, 4.06], [6.06, 3.43, 0.91], [2.91, 3.52, 6.51], [9.36, 5.78, 0.24], [0.99, 1.4, 5.63], [0.27, 6.51, 4.64], [8.29, 8.57, 0.53], [6.81, 5.18, 3.15], [2.04, 7.83, 0.75], [7.48, 3.59, 7.22], [10.86, 9.59, 7.89], [8.71, 7.08, 4.39], [8.19, 6.35, 7.4], [2.68, 0.51, 10.96], [0.51, 5.31, 1.86], [8.17, 10.45, 6.75], [5.46, 3.17, 5.21], [9.1, 1.85, 5.46], [7.22, 8.9, 9.06], [2.0, 1.64, 8.37], [0.17, 7.26, 9.72]]}}, "density": {"method": "The volume that VASP's r²SCAN+rVV10 gave after the learned potential's quench.", "known_error": "It was 4% from the measured density (root mean square) in 45 oxide glasses and dense films.", "g_per_cm3": 3.29}, "thermal_conductivity": {"method": "Calculated by the harmonic theory of Allen and Feldman, in r²SCAN+rVV10 without spin, by our plane-wave PAW DFT code. That relaxed the cell's atoms again at its volume, to 0.003 eV/Å, and found its force constants by perturbation theory, at 500 eV and Γ. They were interpolated to 4×4×4 wavevectors, with the long-ranged forces of the Born charges. A mode's diffusivity sums its couplings to the others by the heat flux, and we gave that sum's delta function a Gaussian's standard deviation of 1.4 meV, which is four spacings of the lower half of the modes. The modes have Bose–Einstein statistics, and the structure is frozen at every temperature. Anharmonicity, the long free paths of sound waves, any electrons' heat and a film's interfaces are left out.", "known_error": "It usually reads low, and it failed its check on films. For about 55 bulk oxide glasses at room temperature, it gave a median 0.8 of the measured value, and 0.65 to 1.1 for eight in ten. About a quarter of those were measured as diffusivities, which we multiplied by our own heat capacities. For 19 oxide and nitride films the median was 0.8 too, but that range was 0.5 to 1.6, and it predicted the changes between one laboratory's films no better than assuming none. In–Zn and In–Ga–Zn oxides read 0.45 to 0.75, and no oxide of Hf or Zr could be checked. Other temperatures are nearly unchecked, and the cold values can be much lower still, as Si₃N₄'s was at 100 K.", "cautions": ["Some of these results are doubtful; see the notes after them."], "at_300_k_w_per_m_k": 0.637, "along_x_y_and_z_at_300_k_w_per_m_k": [0.557, 0.621, 0.733], "by_temperature_w_per_m_k": {"100 K": 0.35, "150 K": 0.459, "200 K": 0.536, "250 K": 0.593, "300 K": 0.637, "400 K": 0.698, "500 K": 0.738, "600 K": 0.764}, "notes_on_the_results": {"cautions": ["In this cell, some interpolated modes away from Γ are imaginary, and are left out."]}}, "dielectric_response": {"method": "Perturbation theory in r²SCAN+rVV10 by our DFT code, on a shifted 2×2×2 mesh, with the ions' part from the harmonic modes at Γ. One soft mode can dominate that part in a cell.", "known_error": "These weren't themselves checked against measurements. In 356 oxide cells both constants were a median 2% above those of a method in VASP, whose static constant erred by about 25% against measured oxides. That one was 1.6 to 1.8 times too high for five of nine films with much La or Zr, and only 0.4 to 0.6 of the four highest measured constants, those of Nb₂O₅, SrTa₂O₆, LaLuO₃ and a bismuth borate.", "electronic_dielectric_constant": 2.61, "static_dielectric_constant": 8.4, "mean_born_charges_e": {"La": 3.85, "O": -1.81, "Si": 3.27}}, "run_times": ["r²SCAN+rVV10 relaxation, perturbation theory with a field and Allen–Feldman sums in our DFT code (98 atoms): 427 s on 16 vCPUs (AMD EPYC)."]}